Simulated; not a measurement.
{"formula": "Cd(NO3)(OH)", "space_group": "P2_1/c", "property": "refractive index and optical absorption", "method": {"name": "r²SCAN by independent particles, moved to HSE06's gap, without excitons, local fields, phonons or spin–orbit coupling", "program": "dft", "known_error": "In our tests on 54 crystals with direct gaps over 1.2 eV, it missed the refractive index measured below the gap by 3% on average, while Abbe numbers were about a quarter too high, and absorption near the edge was often only half the measured."}, "notes": ["Local fields, which are strong in a molecule or a molecular ion, would lower the index most along its bonds, and can halve the birefringence.", "The nitrate ion also absorbs light near 4.1 eV, by an excitation within the ion, which a band gap leaves out (in water at 303 nm: Holliman et al., 2017, Sci. Rep. 7, 11105).", "Coordinates of k are in the reciprocal axes of the conventional cell.", "The remaining notes are on the crystal's structure and ground state.", "The gap in r²SCAN is typically 20 to 30% too narrow, by our tests."], "structure": {"cell": {"a": 6.289, "b": 7.104, "c": 7.632, "beta": 113.18}, "sites": [["Cd", "4e", -0.0024, 0.1866, 0.1425], ["N", "4e", 0.4233, 0.643, 0.105], ["H", "4e", 0.2563, 0.1276, 0.9366], ["O", "4e", 0.088, 0.1236, 0.8864], ["O", "4e", 0.2305, 0.5738, 0.0845], ["O", "4e", 0.3949, 0.0692, 0.2835], ["O", "4e", 0.4265, 0.7141, 0.5089]], "relaxed_in": "r²SCAN", "starting_structure": "a guess, made by putting other elements into another crystal's structure, and relaxing or resizing it with learned potentials"}, "values": {"refractive_index_at_long_wavelengths": 1.72, "electronic_permittivity": 2.95, "refractive_index_at_589_nm": 1.74, "refractive_index_at_589_nm_by_polarisation": {"at 6° from c": 1.66, "along b": 1.74, "nearly perpendicular to the bc plane": 1.83}, "birefringence_at_long_wavelengths": 0.166, "birefringence_at_589_nm": 0.175, "abbe_number": 39, "onset_of_direct_absorption_at_1_per_μm_eV": 5.26, "onset_above_band_gap_eV": 0.13, "onset_of_direct_absorption_at_10_per_μm_eV": 5.95, "direct_absorption_at_589_nm_per_μm": 0, "efficiency_of_an_ideal_solar_cell_0.5_μm_thick_by_direct_absorption_percent": 0.0}, "ground_state": {"method": "r²SCAN", "program": "dft", "energy_above_hull_meV_per_atom": 0, "magnetic_order": "none"}, "notes_on_the_results": {"notes": ["Every transition is moved up by 1.32 eV, which makes the least direct gap 5.18 eV, as in HSE06. The band gap in HSE06 is 5.12 eV, and without phonons nothing is absorbed between the two.", "The transition across r²SCAN's least direct gap, at a point near k = (0, 0.08, 0), is forbidden or nearly so: its Kane energy 2|p|²/m is under 0.01 eV. The first transition at that point whose mean Kane energy is 1 eV or more lies 0.65 eV higher.", "The polarisations' onsets lie close together: their spread, from where one reaches 1 per μm to where all do, is 0.06 eV.", "Up to 12 eV, the mean ε₂, smoothed by 0.1 eV, has peaks of 6.0 at 7.0 eV and 1.8 at 10.9 eV.", "The onsets share the error of HSE06's gap. In our tests on crystals other than halides to which it gave 4 to 6 eV, HSE06 missed 14 measured band gaps by 0.4 eV on average, nearly always too narrow, and 28 edges of absorption by as much, either way."]}, "run_times": {"this_property": ["HSE06 single point with band energies (28 atoms, 20 k-points, bands at 11 k-points): 21 s on 16 vCPUs (AMD EPYC).", "r²SCAN single point with independent-particle optics (28 atoms, 48 k-points, 24-point k-mesh for the optics, 173 bands, k·p interpolation between the k-points): 2.1 min on 4 vCPUs (Intel Xeon).", "r²SCAN single point with independent-particle optics (28 atoms, 48 k-points, 1 k-point for the optics, 45 empty bands): 40 s on 4 vCPUs (Intel Xeon).", "Together these used 17 vCPU-minutes."]}}